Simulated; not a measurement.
{"film": "amorphous Ga–Zn oxide (Ga:Zn = 5:1)", "defect": "a doubly ionised oxygen vacancy", "series": "Oxygen vacancies in whole cells of amorphous In–Ga–Zn oxides, from film to film", "method": "Plane-wave PAW DFT in our DFT code, at the one k-point (¼, ¼, ¼) and at the film's own fixed lattice. r²SCAN found the structures, with the middle of a smooth cutoff at 330 eV in the searches and then at 540 eV. HSE06, DD-PBE0 and HISS are single points at those structures, at 510 eV. DD-PBE0 has 1/ε∞ = 0.309 of exact exchange, by the film's calculated ε∞, and HISS is a double range-separated hybrid. An even number of electrons was relaxed without spin, and then tested for a lower magnetic state in r²SCAN, but not in the hybrids. \"HSE06, relaxed\" has each structure converged again in HSE06. The search alone was at the k-point (½, ½, ½). A site is named by the metals about its O in the perfect film. A vacancy's site is the O's place that is left over when all O are matched to those by the least movement. The vacancy was relaxed at every O, and again with each near O halfway into it. Further starts came from a learned potential, which relaxed nine hard shakes at every O, and annealed the 16 lowest sites for 16 ps at up to 900 K. The neutral vacancy was relaxed at every O and about the lowest ionised forms, with metals drawn together, but had no anneal of its own, which may raise the level. A neutral form counts only if it keeps its electrons, though one that gives them to the conduction band may lie lower. A minimum or a hop wasn't kept if its atoms that move over 0.5 Å (16 or more, for a neutral form) form a chain across the cell, and so join their own images. A glass can relax for good when it's disturbed. So at low or limiting minima the defect was undone and the film relaxed, and any gain of over 0.05 eV was added back there, and at each minimum that is nearer to that film than to the first. That test can miss a gain, so a low site may still owe some of its depth to one. It can also find a gain that a form hadn't taken, which puts that form too high. A vacancy's O was put back in its own place and in other holes, 24 of them for the lowest sites. A minimum's chain across the cell was counted from the first film. But once the search had ended, up to two refused minima of charge +2 were tested further, if they lay over 0.05 eV under the lowest and had no chain as counted from a film that had relaxed for good. Each was kept if it stayed that low after more tests for a gain, and also after allowing for its change against plain vacancies in a cell four times as large. A gain that those tests found was also added back at any kept minimum that is nearer to its film than to every earlier one. The table's energies are r²SCAN single points at 540 eV on the search's structures. An O's lowest minimum may also be one that the search for hops came upon, and the low sites were searched hardest. The cell's lowest were relaxed again at 540 eV. A linear fit of ours, of the hybrids' energies to interatomic distances, then picked any further minima of charge +2 that a hybrid might put under the lowest, and up to three of those were converged too. One was passed over if it lay in another relaxed film, or if its own or a neighbour's undoing showed a gain in r²SCAN, or by that fit one of over half its depth in a hybrid. No value is the fit's. A formation energy has the Fermi level at the same method's conduction edge, with the atoms at rest, counts O from ½O₂ and H from ½H₂, and has Kumagai and Oba's correction for a charge's images, as the mean over the cell's converged structures at that charge. The level is the Fermi level at which the lowest forms that were found at the two charges tie, wherever they lie in the cell. It's counted from that edge, so one in the gap is negative. Lengths, charges and harmonic wavenumbers are r²SCAN's. In, Ga and Zn count as bonded to O within 2.65, 2.35 and 2.5 Å, and to H within 2.45, 2.2 and 2.25. A bond to O is broken or made if it passes that by 0.15 Å on both sides.", "film's_making": "The film is modelled by 8 cubic, periodic and stoichiometric cells of 174 atoms, with no surface and no hydrogen of their own. A learned potential cooled each from a melt, at 10 K/ps from 1,900 to 700 K, at no pressure. r²SCAN relaxed the cells to zero pressure, though a cube keeps a shear stress of about 1 GPa, and aged them: it put a vacancy (neutral, and +2) or a proton at each O, or a hydride beside each metal atom, relaxed, undid that and relaxed again, and kept any form that was over 0.04 eV lower with no O–O or metal–metal bond. A wider search can still find lower ones. A sputtered or ALD film isn't made so, and its structure may differ.", "known_errors": "In six cells of different compositions, r²SCAN's search for the ionised vacancy went on with more starts at every O, about 65% more hops and a longer anneal at 1,000 K, which lowered the lowest site in two, by 0.05 and 0.15 eV (2 and 10% of the long-range barrier). None of those cells was of lowered density. A minimum that is nearer to several relaxed films than to the first takes the greatest of their gains, which may be too much. At the search's own sites every method takes r²SCAN's gain, which the lowest has in about a third of the cells. Some of a site's depth in a hybrid may be a gain of the film's that r²SCAN lacks. The remaining tests were of defects at single sites in such films. Forms in five compositions were relaxed again in cells eight times as large, in r²SCAN at the lower cutoff and with no new search. Some bare vacancies then gave their electrons to the band, and fell by 0.4 to 1.5 eV (30% of r²SCAN's gap or more), so the small cell can hold forms that a film wouldn't. They were all three neutral ones whose filled level lay within 0.3 eV of the conduction edge, three of 13 from there to 0.7, and seven of nine at +1 within 0.6, but none of 13 deeper forms. With electrons kept at the defect, 39 levels moved by 0.05 eV (root mean square; 4% of that gap), and 81 formation energies by 0.06, but 20 others, in which more than five atoms move over 0.5 Å, by 0.18 (15%). At the same structures, 16 r²SCAN levels differed in VASP by 0.04 eV, and 40 formation energies by 0.07 (root mean squares; 3 and 5% of the gap). From each method's conduction edge, 29 levels lay on average 0.57 eV higher in r²SCAN than in the RPA with G₀W₀'s edge, and 0.40 higher in HSE06 (19 and 14% of G₀W₀'s gap). DD-PBE0's and HISS's differed from the RPA's by 2 and 5% of it (root mean squares), though their gaps are 17% wider.", "lab_check": "We found no measured thermodynamic level or formation energy of this defect in an amorphous film, so those and their trends with composition are unchecked. In crystalline ZnO, each method makes the vacancy deep, with no stable +1 charge, as is observed. Its filled level's depth there was 32% (1.0 eV) less than its absorption peak's energy in HSE06, which misses our bar of 0.8 eV, and 9 to 11% less in DD-PBE0 and HISS. With no bar set, 53 neutral vacancies' filled levels in amorphous InGaZnO₄ were compared with the mean optical depths of states in two sorts of transistor, which were put down to vacancies only by comparison with DFT. On average HSE06's were 17 and 31% too shallow, DD-PBE0's 36 and 13% too deep, and HISS's within 15%. HSE06's gap of amorphous InGaZnO₄ is 21% under measured ones, and DD-PBE0's and HISS's are 8 to 9% over.", "cell": {"name": "cell 8", "atoms": "Ga60 Zn12 O102", "side_Å": 12.8, "film's_density_g/cm³": 5.2, "defects_per_cm³": "5e+20"}, "table_in_r²SCAN": {"columns": "the O that was taken out and its metals; after a plain relaxation, the O whose place is vacant, the furthest move of an atom in Å and the energy; and the energy of the lowest minimum that was found with the first O's place vacant. Energies are in eV, over the table's lowest.", "rows": ["72 Ga3 72 1.1 3.62 3.44", "73 Ga3 73 1.3 2.39 1.48", "74 Ga3 74 1.3 2.71 2.71", "75 Ga3 75 0.8 2.45 2.35", "76 Ga3 76 0.7 2.70 2.31", "77 Ga2Zn 77 1.2 1.73 0.61", "78 Ga3 78 0.7 1.99 1.99", "79 Ga3 159 2.5 1.09 2.90", "80 Ga2Zn 80 0.9 1.75 1.72", "81 Ga2Zn 81 0.9 1.92 1.92", "82 Ga3 162 1.7 1.57 none", "83 Ga3 83 1.3 1.66 1.58", "84 Ga3 84 1.4 2.82 2.82", "85 Ga2Zn 85 1.1 2.14 1.15", "86 Ga3 135 2.1 1.50 2.77", "87 Ga2Zn 87 0.9 2.78 2.78", "88 Ga2Zn 88 1.0 2.98 2.51", "89 Ga2Zn 89 0.8 2.32 2.32", "90 Ga3 90 1.4 1.34 1.29", "91 Ga3 91 1.3 1.71 1.28", "92 Ga2Zn 129 1.6 1.28 2.16", "93 Ga3 93 1.4 0.93 0.93", "94 Ga3 94 0.8 1.82 1.33", "95 Ga3Zn 95 1.2 1.78 1.78", "96 Ga3 96 1.2 1.70 1.63", "97 Ga3 97 0.6 3.52 3.52", "98 Ga2Zn 98 0.7 2.91 2.64", "99 Ga3 125 2.4 0.88 2.96", "100 Ga3 100 0.8 3.33 3.21", "101 Ga3 125 2.4 1.04 none", "102 Ga2Zn 102 1.0 2.44 2.44", "103 Ga2Zn 103 0.7 2.99 2.99", "104 Ga3 104 0.7 3.38 2.83", "105 Ga2 159 1.9 0.86 none", "106 Ga3Zn 106 1.0 2.09 2.05", "107 Ga3 107 0.7 1.93 1.78", "108 Ga2Zn 108 1.2 2.60 2.58", "109 Ga2Zn 109 0.8 2.87 2.42", "110 Ga3 110 1.1 1.99 1.73", "111 Ga2Zn2 111 1.0 2.38 2.25", "112 Ga2Zn 112 1.0 2.60 2.60", "113 Ga2Zn2 113 0.7 2.56 2.56", "114 Ga3 114 1.3 2.06 2.06", "115 Ga3 115 0.6 3.14 1.91", "116 Ga2Zn2 116 1.0 3.22 2.96", "117 Ga3 117 0.9 2.46 1.81", "118 Ga4 118 0.6 3.38 3.38", "119 Ga2Zn 119 0.5 2.29 2.29", "120 Ga3 120 1.2 1.91 0.75", "121 Ga2Zn 121 0.6 2.51 2.51", "122 Ga3 122 1.1 3.66 3.66", "123 Ga2 123 0.8 2.05 2.05", "124 Ga2Zn 124 1.2 1.27 1.27", "125 Ga4 125 0.9 0.72 0.27", "126 Ga2Zn 126 1.3 0.90 0.53", "127 Ga3 151 3.1 0.21 none", "128 Ga3 128 0.8 3.01 3.01", "129 Ga3 129 1.5 1.54 1.02", "130 Ga2Zn 130 1.0 2.07 2.07", "131 Ga3 131 1.4 1.93 1.51", "132 Ga3 132 1.1 1.68 1.42", "133 Ga3 125 2.1 2.44 none", "134 Ga3 134 1.2 1.20 0.96", "135 Ga3Zn 135 1.4 2.05 1.50", "136 Ga3 136 0.6 2.60 2.36", "137 Ga3 137 1.1 4.19 3.41", "138 Ga4 138 1.2 0.79 0.00", "139 Ga2Zn 139 1.4 2.83 2.83", "140 Ga3 125 1.6 1.10 1.88", "141 Ga3 141 1.0 3.71 3.22", "142 Ga2Zn 142 0.7 3.28 2.19", "143 Ga2Zn2 143 1.3 1.58 1.58", "144 Ga3 144 1.1 2.00 1.83", "145 Ga3 145 0.6 2.17 2.17", "146 Ga2Zn 146 1.9 1.82 1.82", "147 Ga4 147 0.5 2.88 2.88", "148 Ga2Zn 148 1.0 2.10 1.63", "149 Ga2Zn 149 1.1 2.17 2.04", "150 Ga3Zn 150 1.1 1.79 1.64", "151 Ga3 151 0.9 0.19 0.19", "152 Ga2Zn 152 1.2 2.11 1.85", "153 Ga3 153 0.9 2.01 2.01", "154 Ga2Zn 154 1.4 1.33 1.33", "155 Ga3 155 0.5 3.51 3.47", "156 Ga2Zn 156 1.3 2.55 2.55", "157 Ga3 157 1.0 4.11 4.11", "158 Ga2Zn 158 0.8 3.92 3.92", "159 Ga2Zn 159 1.4 0.86 0.84", "160 Ga2Zn2 160 1.0 2.64 2.59", "161 Ga2Zn 161 1.2 2.31 2.25", "162 Ga2Zn 162 1.6 1.02 1.02", "163 Ga2Zn2 163 1.1 2.62 2.40", "164 Ga2Zn 164 1.1 2.09 2.09", "165 Ga2Zn2 165 0.5 2.26 1.71", "166 Ga3 151 1.8 0.32 none", "167 Ga3 167 0.6 2.38 2.27", "168 Ga4 168 0.6 2.56 2.44", "169 Ga3 169 1.2 2.90 1.86", "170 Ga3 170 0.5 2.51 1.76", "171 Ga2Zn 171 0.9 1.09 1.05", "172 Ga3 172 1.3 2.16 2.16", "173 Ga3 151 2.0 0.43 1.55"], "after_a_plain_relaxation": {"mean_eV": 2.15, "standard_deviation_eV": 0.87, "mean_by_metals_eV": {"Ga3Zn": "1.93 at 4 sites", "Ga4": "2.07 at 5 sites", "Ga3": "2.15 at 51 sites", "Ga2Zn": "2.18 at 33 sites", "Ga2Zn2": "2.47 at 7 sites"}}}, "cell's_gap_eV": {"r²SCAN": 2.38, "HSE06": 3.63, "DD-PBE0": 4.95, "HISS": 4.63, "HSE06, relaxed": 3.66}, "lowest_at_charge_+2": [{"site": "O 138 (Ga4)", "its_metals_in_the_perfect_film_(and_how_many_O_each_has)": "Ga at 1.87 Å (4 O), Ga at 1.90 Å (5 O), Ga at 2.08 Å (5 O), Ga at 2.23 Å (5 O)", "film's_change": {"furthest_move": "Ga by 1.64 Å", "move_over_0.5_Å": "2 Ga, 4 O and 1 Zn", "bonds_broken": "3 Ga–O and 1 Zn–O", "bonds_made": "3 Ga–O and 1 Zn–O"}, "atoms_within_3.5_Å_xyz": "O -1.14 -0.14 1.17; Ga -1.67 -0.97 -0.57; Ga -0.37 1.49 1.57; O 0.28 2.28 0.01; O 0.17 0.28 -2.38; Ga -0.60 1.77 -1.56; O -2.21 0.98 -1.00; O -0.68 -2.56 -0.32; O 0.98 -2.08 1.88; O 0.84 0.86 2.87; O 2.60 -2.04 -0.76; O -1.92 -1.54 -2.39; Ga -2.84 -0.47 1.87; O 3.30 -0.24 0.94; Ga 2.66 -1.94 1.14", "formation_energy_eV": {"r²SCAN": 3.04, "HSE06": 3.35, "DD-PBE0": 4.5, "HISS": 4.36, "HSE06, relaxed": 3.38}}, {"site": "O 151 (Ga3)", "its_metals_in_the_perfect_film_(and_how_many_O_each_has)": "Ga at 1.81 Å (4 O), Ga at 1.89 Å (5 O), Ga at 2.04 Å (5 O)", "film's_change": {"furthest_move": "Ga by 0.94 Å", "move_over_0.5_Å": "2 Ga, 3 O and 1 Zn", "bonds_broken": "1 Ga–O and 2 Zn–O", "bonds_made": "1 Ga–O and 1 Zn–O"}, "atoms_within_3.5_Å_xyz": "O 0.78 0.08 -1.85; Ga 0.83 1.65 -0.83; O 1.94 0.97 0.53; O -1.68 -0.94 1.18; Ga 2.00 -0.85 1.11; O -0.50 2.53 0.04; Ga -2.64 -0.67 -0.31; O 0.75 -1.14 2.42; O 1.97 -1.95 -0.36; O -1.95 -1.41 -1.86; Ga -0.54 -0.78 -2.89; Ga 2.30 -1.02 -1.93; Ga -2.20 2.24 0.64; Zn -0.57 -2.57 1.84; O -3.08 1.09 -0.51", "formation_energy_eV": {"r²SCAN": 3.23, "HSE06": 3.51, "DD-PBE0": 4.62, "HISS": 4.46, "HSE06, relaxed": 3.54}}], "lowest_at_charge_0,_from_222_starts": [{"site": "O 105 (Ga2)", "trapped_electrons": {"of_the_highest_filled_level": "Ga with 3 O has 18% (and gains 0.67 e), Ga with 3 O has 15% (and gains 0.56 e)", "closest_of_those_metals": "Ga–Ga at 2.53 Å, against 3.32 in the perfect film"}, "film's_change": {"furthest_move": "Ga by 0.45 Å", "bonds_broken": "1 Zn–O"}, "atoms_within_3.5_Å_xyz": "Ga -1.03 0.43 0.92; Ga -0.44 -0.72 -1.25; O 0.49 1.36 1.62; O 0.20 0.50 -2.50; Ga 1.79 1.89 0.48; O 0.87 -2.12 -1.57; O -1.48 -0.28 2.63; O 0.76 2.83 -0.76; Ga -0.36 2.19 -2.15; O -2.41 1.76 0.82; O 2.97 1.01 -0.63; O -1.87 -1.56 -2.22; O -3.15 -0.89 0.64; O 2.75 -1.95 0.28", "formation_energy_eV": {"r²SCAN": 3.18, "HSE06": 2.97, "DD-PBE0": 3.05, "HISS": 3.23, "HSE06, relaxed": 2.97}}, {"site": "O 151 (Ga3)", "trapped_electrons": {"of_the_highest_filled_level": "Ga with 3 O has 25% (and gains 0.74 e), Ga with 4 O has 16% (and gains 0.45 e)", "closest_of_those_metals": "Ga–Ga at 2.48 Å, against 3.26 in the perfect film"}, "film's_change": {"furthest_move": "Ga by 0.69 Å", "move_over_0.5_Å": "2 Ga and 1 O", "bonds_broken": "1 Ga–O and 1 Zn–O", "bonds_made": "1 Zn–O"}, "atoms_within_3.5_Å_xyz": "Ga -1.44 -0.07 -0.42; Ga 0.51 1.43 -0.79; O 1.93 0.99 0.45; O -1.81 -1.06 1.11; Ga 1.97 -0.81 1.05; O 1.05 0.10 -2.37; O 0.72 -1.18 2.34; O 1.90 -1.88 -0.46; O -0.47 2.78 0.20; O -1.81 -1.27 -1.83; Zn -0.67 -2.54 1.75; Ga -0.43 -0.88 -3.01; O -2.93 1.13 -0.43; Ga 2.46 -0.97 -1.96; Ga -2.20 2.39 0.70", "formation_energy_eV": {"r²SCAN": 3.24, "HSE06": 2.99, "DD-PBE0": 3.08, "HISS": 3.31, "HSE06, relaxed": 2.98}}], "level_(+2/0)_from_the_conduction_edge_eV": {"r²SCAN": 0.07, "HSE06": -0.19, "DD-PBE0": -0.73, "HISS": -0.57, "HSE06, relaxed": -0.21}, "methods_agree_on_its_sign": false, "notes": ["The defect was undone at 38 minima of charge +2, and gains of up to 0.35 eV were added back at 10 of all 540."], "run_times": ["rough r²SCAN relaxations of a search, in our DFT code, 105 runs (173 to 174 atoms): 65 to 3,049 s each on 4 vCPUs (AMD EPYC, Intel Xeon).", "relaxations with a learned potential, and not DFT, 2 runs (173 atoms): 90 to 109 s each on one shared H100.", "anneals by molecular dynamics, and relaxations with a learned potential, and not DFT, 2 runs (173 atoms): 127 to 391 s each on one shared H100.", "r²SCAN single points at the search's sites, with the search for lower states, in our DFT code, 7 runs (173 atoms): 59 to 108 s each on one H100.", "rough r²SCAN relaxations of a search, in our DFT code, 28 runs (173 atoms): 26 to 57 s each on one H100.", "r²SCAN relaxation and single point, in our DFT code, 7 runs (173 atoms): 12 to 14 s each on one H100.", "single points in HSE06, DD-PBE0, HISS, with the search for lower states, in our DFT code, 15 runs (173 to 174 atoms): 36 to 75 s each on one H100.", "HSE06 relaxation and single point, in our DFT code, 8 runs (173 to 174 atoms): 20 to 32 s each on one H100.", "r²SCAN relaxation and single point, in our DFT code (174 atoms): 141 s on 8 vCPUs (AMD EPYC).", "single points in r²SCAN, HSE06, DD-PBE0, HISS, with the search for lower states, in our DFT code (174 atoms): 127 s on one H100.", "single points in HSE06, with the search for lower states, in our DFT code (174 atoms): 49 s on one H100.", "the whole cell's rough r²SCAN force constants, by finite differences, in our DFT code, 12 runs (173 atoms): 113 to 149 s each on one H100.", "r²SCAN saddle search and single point, in our DFT code, 7 runs (173 atoms): 13 to 14 s each on one H100.", "HSE06 saddle search and single point, in our DFT code, 7 runs (173 atoms): 26 to 34 s each on one H100.", "the molecule O₂ in each method, in our DFT code (2 atoms): 44 s on one H200."]}